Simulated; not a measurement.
{"formula": "Sr2Pd3Zn4Ga", "space_group": "P-4m2", "property": "optical response and colour of a metal", "method": {"name": "r²SCAN", "program": "dft", "known_error": "In our tests on 21 metals, its reflectance near 633 nm missed the measured one by 4 percentage points in the median, but by 19 to 28 in copper, TiN and AuAl₂, and in an earlier test by 38 in VN."}, "notes": ["The spectrum is that of independent particles, without local fields or spin–orbit coupling. The free electrons' damping isn't calculated, but taken as 0.1 eV. The transitions between bands are smeared by 0.1 eV, and their lifetimes, which would smooth peaks and dips, are left out.", "A reflectance is a flat surface's at normal incidence, and the colour is that of its mirror reflection in daylight. They and ε are means over polarisations. The film is free-standing and has that mean ε, and the sunlight is AM1.5G. The sphere is far smaller than the wavelength, and a value for a range is a mean over photon energy.", "The lowest plasmon is taken as the first energy at which ε₁ rises through zero with an ε₂ under 2, or under 5 if that zero is sharp. The strongest peak of energy loss can lie far higher. Over 8 eV ε₁ often grazes zero, so the plasmon can be many eV wide, and another zero could have counted. Its energy hasn't been tested against measurement."], "structure": {"cell": {"a": 4.366, "c": 10.434}, "sites": [["Sr", "2g", 0, 0.5, 0.2483], ["Pd", "1a", 0, 0, 0], ["Pd", "2g", 0, 0.5, 0.6255], ["Zn", "1c", 0.5, 0.5, 0.5], ["Zn", "1d", 0, 0, 0.5], ["Zn", "2g", 0, 0.5, 0.8705], ["Ga", "1b", 0.5, 0.5, 0]], "relaxed_in": "r²SCAN", "starting_structure": "a calculated one from the Alexandria database"}, "values": {"unscreened_plasma_energy_of_free_electrons_eV": 4.79, "least_unscreened_plasma_energy_over_polarisations_eV": 4.03, "polarisation_of_plasmon_and_onset": "across c", "lowest_plasmon_eV": 10.99, "interband_onset_eV": null, "reflectance_percent": {"450 nm": 60, "550 nm": 71, "633 nm": 74, "650 nm": 73}, "permittivity_at_633_nm": {"ε1": -16, "ε2": 15}, "interband_ε2": {"0.5 eV": 58, "0.75 eV": 57, "1 eV": 42, "1.25 eV": 24, "1.5 eV": 25, "2 eV": 14, "3 eV": 6.0, "5 eV": 3.9}, "plasmonic_quality_−ε1/ε2_at_633_nm": 1.0, "colour_CIELAB": {"L*": 87, "a*": -1, "b*": 9, "C*": 9}, "sunlight_absorbed_by_an_opaque_piece_percent": 30, "daylight_through_a_10_nm_film_percent": 33, "width_of_hyperbolic_range_eV": 0.0, "absorption_of_a_small_sphere_in_water_um2_per_um3": {"400 to 700 nm": 26, "700 to 1350 nm": 4.3}, "mean_interband_ε2_from_800_to_2500_nm": 40}, "ground_state": {"method": "r²SCAN", "program": "dft", "energy_above_hull_meV_per_atom": 60, "magnetic_order": "none"}, "notes_on_the_results": {"notes": ["The free electrons' plasma energy is 4.79 eV (5.1 across c and 4.0 along c). The plasmon is given for light polarised across c, where the crystal conducts best. That polarisation's ε₁ first rises through zero at 6.60 eV, but with an ε₂ of 2.3 that is too damped to count as a plasmon. With such a loss a zero counts only if its width is under a fifth of its energy, and this one's width is 2.36 eV. The lowest zero that is sharp, or has little loss, is the plasmon at 10.99 eV.", "For light polarised across c, the ε₂ of the transitions between bands is already over 1 at 0.3 eV, the lowest energy that is looked at, so no onset is given. A clear window, in which it stays under 1 just above the plasmon, is looked for only where the plasmon lies under 5 eV.", "The absorption of a small sphere of it in water has no strong, clear peak between 0.5 and 5 eV, but rises to 104 μm² per μm³ by 5 eV. The sphere's plasmon needs ε₁ near −3.5 and a small ε₂.", "From 7.52 eV to 8 eV, the highest that is looked at, ε₁ is negative for one polarisation and positive for another, and that is the widest of several such stretches. But to count as hyperbolic it has to be larger in size than ε₂ in both, and no such range is 0.05 eV wide. Within that stretch it comes nearest at 7.99 eV, where ε is −0.12 + 2.9i across c and 0.20 + 3.0i along c."]}, "run_times": {"this_property": ["r²SCAN single point with independent-particle optics (10 atoms, 294 k-points, 147-point k-mesh for the optics, 154 bands, k·p interpolation between the k-points): 70 s on 4 vCPUs (AMD EPYC)."]}}